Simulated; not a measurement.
{"formula": "V4InSnC2", "space_group": "P-6m2", "property": "electric field gradients and quadrupole couplings", "method": {"name": "r²SCAN", "program": "dft", "known_error": "In our tests on 74 crystals, none a known magnet or with a U, 83 quadrupole couplings lay typically 10% from the measured ones, but small ones can be far off, and in four salts with nearly degenerate d orbitals Fe's Mössbauer splittings were mostly 1.6 to 3 times too large."}, "notes": ["The gradients are for atoms at rest. Vzz is the tensor's principal value of largest size. A coupling is the size of eQVzz/h, for the isotope's tabulated quadrupole moment Q (Stone, IAEA, INDC(NDS)-0833, 2021). A site's number counts its element's sites in the structure's order.", "Spin–orbit coupling is left out, which can move the gradients at and beside In and Sn. In our tests it moved some heavy elements' by next to nothing, and Bi's in Bi₂Se₃ by over half.", "The gradients are those of the magnetic state, whose order, uneven filling of the orbitals or slight distortion can give a site a gradient or an asymmetry that the structure's symmetry forbids. Where it makes a site's atoms differ, the largest is given. An NQR line leaves out the hyperfine field of that order, which would split it.", "The remaining notes are on the crystal's structure and ground state.", "r²SCAN puts grey tin, the reference for Sn, about 0.1 eV per atom too far below white tin, the metal (against the real difference in Mehl et al., arXiv:2010.07168). So a metal's formation energy can be about 0.1 eV too high for each Sn atom, as our fit to measured intermetallics also finds, with a wide scatter. That changes its energy above the hull only where elemental Sn is a competing phase."], "caution": "Some of these results are doubtful; see the notes after them.", "structure": {"cell": {"a": 3.047, "c": 13.273}, "sites": [["V", "2g", 0, 0, 0.3307], ["V", "2h", "1/3", "2/3", 0.1748], ["In", "1a", 0, 0, 0], ["Sn", "1d", "1/3", "2/3", 0.5], ["C", "2i", "2/3", "1/3", 0.2517]], "relaxed_in": "r²SCAN", "starting_structure": "a calculated one from the Open Quantum Materials Database"}, "values": {"sites": {"V1": {"Vzz_1e21_V_per_m2": 0.23, "asymmetry": 0.8, "isotope": "51V", "quadrupole_coupling_size_MHz": 0.287, "highest_NQR_line_MHz": 0.057}, "V2": {"Vzz_1e21_V_per_m2": 1.15, "asymmetry": 0.2, "isotope": "51V", "quadrupole_coupling_size_MHz": 1.44, "highest_NQR_line_MHz": 0.308}, "In": {"Vzz_1e21_V_per_m2": -20.4, "asymmetry": 0.02, "Vzz_axis": "along c", "isotope": "115In", "quadrupole_coupling_size_MHz": 381, "highest_NQR_line_MHz": 63.5}, "Sn": {"Vzz_1e21_V_per_m2": -26.4, "asymmetry": 0.02}, "C": {"Vzz_1e21_V_per_m2": 0.19, "asymmetry": 0.08}}}, "ground_state": {"method": "r²SCAN", "program": "dft", "energy_above_hull_meV_per_atom": 31, "magnetic_order": "antiferromagnetic", "kind_of_order_is_decided_in_this_method": false}, "notes_on_the_results": {"notes": ["By Löwdin's projections, In's p orbital along the axis of Vzz holds 1.04 electrons, and the two across it 0.67 each on average. These counts move charge from anions to cations, so they compare only between sites with like neighbours, and to about 0.03 electron. In our tests such counts followed large changes of a gradient, but not always those of about 10%.", "At V1, V2, Sn and C, a coarser mesh of k-points may change the gradient by up to a quarter, or by 0.04 × 10²¹ V/m² where it is small.", "Where the asymmetry is near 1, Vzz's sign and axis say little.", "The remaining notes are on the crystal's structure and ground state.", "The magnetic order is undecided, since the lowest states are too close to rank with confidence. DFT often gives a metal weak moments that the real one lacks, so this one's may not be real."]}, "run_times": {"this_property": ["r²SCAN single point with electric field gradients, 2 runs (16 atoms, spin-polarised): 77 s (512 k-points) and 2.2 min (1,152 k-points) on 16 vCPUs (AMD EPYC).", "r²SCAN single point (16 atoms, 512 k-points, spin-polarised): 1.8 min on 16 vCPUs (AMD EPYC).", "Together these used 83 vCPU-minutes."]}}